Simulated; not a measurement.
{"formula": "MgTi2Se4", "space_group": "C2/m", "property": "magnetic ground state among collinear orders", "method": {"name": "r²SCAN", "program": "dft", "known_error": "On metals with no moment on V to Ni or in an f shell in our tests, it told rightly whether a magnet has a net moment or is an antiferromagnet in 4 of 7, gave moments to 7 of 18 that have no magnetic order, and made weak magnets' moments several times too large. Its competing phases and elements may have used any of our builds. Put on one zero, their energies agreed within 0.13 meV per atom in nine of ten, but about one magnetic run in fifty ended in another state."}, "notes": ["The moments are spins alone, and a site's is that within a sphere whose radius is about 0.4 of its atom's shortest bond.", "A label such as Se1 counts that element's sites, in the structure's order.", "The polarisation is averaged over about 0.1 eV.", "Without a U, r²SCAN can turn an insulating sulfide or selenide with moments into a metal, as r²SCAN did GaV₄S₈ in our tests, though most such metals had no gap in HSE06 either.", "r²SCAN can give a metal moments that are too large, or that the real one lacks, and can choose the wrong order."], "caution": "Some of these results are doubtful; see the notes after them.", "values": {"magnetic_order": "ferromagnetic", "kind_of_order_is_decided_in_this_method": true, "net_moment_μB_per_formula_unit": 2.0, "magnetisation_T": 0.16, "site_moments_μB": {"Ti": 0.81, "Se1": -0.04}, "spin_polarisation_at_fermi_level_percent": 100, "whole_band_gap_of_the_insulating_spin_eV": 1.01, "list_of_orders": [{"order": "parallel spins", "energy_meV_per_magnetic_atom": 0}, {"order": "spins opposed in none of the Ti–Ti pairs at 3.27 Å, none at 4.12 Å and all at 6.15 Å", "energy_meV_per_magnetic_atom": 4.4}, {"order": "spins opposed in none of the Ti–Ti pairs at 3.27 Å, all at 4.12 Å and all at 6.15 Å", "energy_meV_per_magnetic_atom": 8.3}, {"order": "spins opposed in none of the Ti–Ti pairs at 3.27 Å, all at 4.12 Å and none at 6.15 Å", "energy_meV_per_magnetic_atom": 8.4}, {"order": "spins opposed in all of the Ti–Ti pairs at 3.27 Å, all at 4.12 Å and none at 6.15 Å (0.4 μB on Ti)", "energy_meV_per_magnetic_atom": 128}]}, "structure": {"cell": {"a": 13.949, "b": 3.668, "c": 6.39, "beta": 115.27}, "sites": [["Mg", "2a", 0, 0, 0], ["Ti", "4i", 0.2563, 0, 0.294], ["Se", "4i", 0.1193, 0, 0.4615], ["Se", "4i", 0.3596, 0, 0.0169]], "relaxed_in": "r²SCAN", "starting_structure": "a calculated one from the Alexandria database"}, "ground_state": {"method": "r²SCAN", "program": "dft", "energy_above_hull_meV_per_atom": 12}, "notes_on_the_results": {"notes": ["By their coarse meshes of k-points, the list's energies can be several meV off.", "This is the lowest state found from 13 collinear starts. The list's distances and energies, per Ti, are from rougher runs with fewer k-points, on the structure relaxed from parallel spins. With the full k-points, and relaxed only where that promised a gain, the best other state lies 4.2 meV per Ti higher. The list leaves out further states, from +76 up.", "It is a half-metal, with its gap in the minority spin."]}}